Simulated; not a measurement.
{"formula": "Sr2PaCl8", "space_group": "C2/m", "property": "relaxed structure and formation energy", "method": {"name": "r²SCAN+rVV10", "program": "dft", "known_error": "On compounds of Pa to Cm in our tests, with or without rVV10, it missed over 50 measured formation enthalpies by 0.07 to 0.08 eV per atom and 147 volumes by 2.2% on average. Its competing phases and elements may have used any of our builds. Put on one zero, their energies agreed within 0.13 meV per atom in nine of ten, but about one magnetic run in fifty ended in another state."}, "notes": ["A learned potential took the relaxation's first steps, and DFT finished it. No distortion of lower symmetry was looked for, except any that an order of spins or orbitals brings, so the crystal may be unstable against one.", "The values with spin–orbit coupling rest on a further run, with no atom moved and the spins started along c. All the others leave it out. With Pa to Cm we haven't tested the coupling's effect on the formation energy against measurement, and it can differ much between functionals and between programs.", "The hull is built from a list of measured and predicted phases of these elements, in the same method. Most of those were relaxed by a learned potential and then loosely by DFT, which in a few left the potential's cell as it was.", "In our tests the cohesive energies of Th to Cm missed by up to 1 eV per atom.", "A label such as Cl1 counts that element's sites, in the structure's order.", "Our list of phases has no other structure of this formula, so none was compared.", "Few compounds of Pa have been made, so a missing competing phase is likelier than usual.", "A partly filled 5f shell has several states in r²SCAN, and a calculation can end in one that is up to 0.1 eV per atom above the lowest, with another gap and another ranking of the magnetic orders.", "The moments on protactinium are the spins alone, without the orbital moment, which opposes the spin and is usually as large or larger. The real moments on protactinium, and their order, may be quite different, or they may vanish.", "Protactinium has no stable isotope, so this crystal is radioactive.", "With spin–orbit coupling a gap in r²SCAN+rVV10 is usually too narrow, so it needn't be nearer the real one than the gap without.", "r²SCAN+rVV10 can choose the wrong magnetic order, or give one to a crystal that really has none."], "caution": "Some of these results are doubtful; see the notes after them.", "values": {"formation_energy_eV_per_atom": -2.588, "energy_above_hull_meV_per_atom": 55, "cohesive_energy_eV_per_atom": 4.52, "band_gap_eV": 1.18, "gap_is_direct": true, "least_direct_gap_eV": 1.18, "density_g_per_cm3": 3.52, "volume_Å3_per_atom": 29.56, "magnetic_order": "ferromagnetic", "kind_of_order_is_decided_in_this_method": false, "net_moment_μB_per_formula_unit": 1.0, "formation_energy_with_spin_orbit_eV_per_atom": -2.586, "band_gap_with_spin_orbit_eV": 0.98, "dimensions_of_bonding": 3, "is_polar": false, "nearest_neighbours_Å": {"Pa–Cl": 2.6, "Sr–Cl": 2.85}, "neighbours": {"Sr": "8 Cl at 2.85 to 3.28 Å [distorted SrCl₈ triangular dodecahedron]", "Pa": "6 Cl (2 at 2.60 and 4 at 2.67 Å) [PaCl₆ octahedron, angles 84 to 96°]", "Cl1": "1 Pa at 2.60 Å and 1 Sr at 2.94 Å", "Cl2": "3 Sr (1 at 2.85, 1 at 2.94 and 1 at 3.15 Å)", "Cl3": "1 Pa at 2.67 Å and 2 Sr at 2.97 and 3.28 Å"}, "lowest_mixture_of_other_formulas": [{"formula": "SrCl2", "space_group": "Pnma", "share_of_atoms": 0.545, "formation_energy_eV_per_atom": -2.932, "structure_is_by_analogy": true}, {"formula": "PaCl4", "space_group": "I4_1/a", "share_of_atoms": 0.455, "formation_energy_eV_per_atom": -2.297, "structure_is_by_analogy": true}], "energy_above_that_mixture_meV_per_atom": 55}, "structure": {"cell": {"a": 12.327, "b": 9.432, "c": 5.914, "beta": 108.96}, "sites": [["Sr", "4i", 0.3469, 0, 0.6278], ["Pa", "2a", 0, 0, 0], ["Cl", "4i", 0.1283, 0, 0.7276], ["Cl", "4i", 0.4085, 0, 0.1877], ["Cl", "8j", 0.1481, 0.1936, 0.2515]], "relaxed_in": "r²SCAN+rVV10", "before_relaxation": {"source": "a calculated one from the Alexandria database", "space_group": "C2/m", "cell": {"a": 12.545, "b": 9.648, "c": 6.015, "beta": 108.8}, "sites": [["Sr", "4i", 0.3493, 0, 0.6361], ["Pa", "2a", 0, 0, 0], ["Cl", "4i", 0.1314, 0, 0.7426], ["Cl", "4i", 0.4098, 0, 0.1943], ["Cl", "8j", 0.1404, 0.1918, 0.26]]}}, "notes_on_the_results": {"notes": ["Another state ties with parallel spins, which are shown by convention.", "The lowest orders that were compared lie within 1 meV per magnetic atom of each other, so in this method the crystal would order only below about 10 K, if at all, unless other pairs of spins couple more strongly.", "Through its 8 Cl, Sr shares edges with 4 Sr and 1 Pa, and corners with 2 Sr and 3 Pa. Through its 6 Cl, Pa shares edges with 2 Sr, and corners with 6 Sr.", "The formation energy is relative to fcc Sr (ferromagnetic in r²SCAN+rVV10, unlike the real metal; the moments lower that metal by about 8 meV per Sr atom), tetragonal Pa and Cl₂ molecules.", "The SrCl₂ in the mixture lies 9 meV per atom below a measured form, which is in space group Fm-3m (COD 1541509).", "The PaCl₄ in the mixture lies 2 meV per atom below a measured form, which is in space group I4_1/amd (COD 4031206).", "The magnetic order is undecided, since the lowest states are too close to rank with confidence.", "The gap depends on the order: in r²SCAN+rVV10 and on the same k-points, another state, with opposed spins and no net moment, has a gap that is 0.07 eV wider.", "The band gap is direct, at the zone-boundary point k = (1, 0, 0). Both edges of the gap belong to the majority spin. The valence bands are as high at the zone-boundary point k = (0.5, 0.5, 0), to within 0.01 eV. r²SCAN puts the filled 5f levels of protactinium too high and the empty ones too low, so the real gap may be much wider than r²SCAN's, as it was by 1.5 to 2 eV in our tests of three dioxides. Here k is in the reciprocal axes of the conventional cell."]}, "run_times": {"relaxation_and_ground_state": ["The learned potential PET-MAD, first guess at the structure, which DFT may not use (11 atoms): 16 s on 4 vCPUs (AMD EPYC).", "r²SCAN+rVV10 single point, 7 runs (11 atoms): from 11 s (24 k-points, light settings) to 18 s (30 k-points, spin-polarised) on 4 vCPUs (Intel Xeon), summing to 96 s.", "r²SCAN+rVV10 single point, 8 runs (spin-polarised): from 6 s (22 atoms, 15 k-points, light settings) to 40 s (22 atoms, 72 k-points) on 16 vCPUs, summing to 2.1 min.", "r²SCAN+rVV10 relaxation (11 atoms, 30 k-points, spin-polarised, 5 steps): 10 s on 16 vCPUs (Intel Xeon).", "r²SCAN+rVV10 single point with band energies, 4 runs (11 atoms, spin-polarised): from 8 s (24 k-points, bands at 17 k-points) to 25 s (144 k-points, bands at 37 k-points) on 16 vCPUs (Intel Xeon), summing to 65 s.", "r²SCAN+rVV10+SOC single point with band energies, 2 runs (11 atoms, 24 k-points): 17 s (with a search for the band edges over many further k-points) and 25 s (bands at 17 k-points) on 16 vCPUs (Intel Xeon).", "Together these used 72 vCPU-minutes."]}}